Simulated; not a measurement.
{"formula": "Li3VO4·8H2O", "space_group": "P1", "property": "surface energy and band edges", "of": {"face": "(0 0 1)", "terminations": ["half a plane of H, with O at 0.82 Å and Li at 0.95 Å beneath it as cut", "half a plane of H, with H at 0.22 Å and O at 0.59 Å beneath it as cut"]}, "method": {"name": "r²SCAN+rVV10 on a slab", "program": "dft"}, "notes": ["The cut leaves half of one plane on each side, and a face that ends in a whole plane can have very different values.", "The slab's two sides differ, so its energy and stress are their means, and any pair of numbers is in the order of the terminations.", "The slab is bare and stoichiometric. A learned potential (PET-OMat) chose its cut.", "The remaining notes are on the crystal's structure and ground state.", "In a chromate or an alkali metal's vanadate, the gap in r²SCAN+rVV10 can be too wide, as four were by 15 to 23% in our tests."], "caution": "Some of these results are doubtful; see the notes after them.", "values": {"mean_surface_energy_J_per_m2": null, "ionisation_energy_eV": null, "electron_affinity_eV": null}, "structure": {"cell": {"a": 5.859, "b": 6.448, "c": 7.229, "alpha": 88.92, "beta": 89.54, "gamma": 88.95}, "sites": [["Li", "1a", 0, 0, 0], ["Li", "1a", 0.0929, 0.6165, 0.4833], ["Li", "1a", 0.5005, 0.1096, 0.7679], ["V", "1a", 0.5861, 0.4913, 0.2692], ["O", "1a", 0.0109, 0.4978, 0.7251], ["O", "1a", 0.0135, 0.911, 0.4967], ["O", "1a", 0.0862, 0.1641, 0.2063], ["O", "1a", 0.0871, 0.7135, 0.0332], ["O", "1a", 0.166, 0.1067, 0.7874], ["O", "1a", 0.4223, 0.5956, 0.4433], ["O", "1a", 0.523, 0.6169, 0.0643], ["O", "1a", 0.523, 0.2338, 0.25], ["O", "1a", 0.5633, 0.9733, 0.5354], ["O", "1a", 0.5668, 0.4042, 0.7547], ["O", "1a", 0.6655, -0.0041, 0.9816], ["O", "1a", 0.8719, 0.5117, 0.3106], ["H", "1a", 0.0373, 0.5794, 0.8374], ["H", "1a", 0.0469, 0.9996, 0.3866], ["H", "1a", 0.1147, 0.0334, 0.6757], ["H", "1a", 0.1188, 0.2533, 0.7661], ["H", "1a", 0.2513, 0.1968, 0.2172], ["H", "1a", 0.2521, 0.6789, 0.0523], ["H", "1a", 0.4992, 0.482, 0.6482], ["H", "1a", 0.4997, 0.8379, 0.5005], ["H", "1a", 0.538, 0.486, 0.8683], ["H", "1a", 0.541, 0.0693, 0.4269], ["H", "1a", 0.6115, 0.0846, 0.086], ["H", "1a", 0.6153, 0.8529, 0.0143], ["H", "1a", 0.8461, 0.9268, 0.5139], ["H", "1a", 0.8467, 0.4645, 0.73], ["H", "1a", 1.0018, 0.2916, 0.2442], ["H", "1a", 1.0032, 0.6399, 0.1337]], "relaxed_in": "r²SCAN+rVV10", "starting_structure": "a calculated one from the Materials Project", "slab": {"atoms": 192, "thickness_A": 21.7, "surface_cell": {"a": 6.45, "b": 11.72, "gamma": 91.0}}}, "ground_state": {"method": "r²SCAN+rVV10", "program": "dft", "energy_above_hull_meV_per_atom": 0, "magnetic_order": "none"}, "notes_on_the_results": {"notes": ["As cut, the slab has an electric field inside, from a polar cut or from charge that passes between its sides, and it wasn't relaxed. Another termination of this face needn't have one. Such a field tilts a slab's levels, and makes its energy depend on its thickness. So its figures are unreliable, and none is given as a value.", "The cut breaks 5.3 Li–O (1.93 to 1.95 Å) and 1.3 O–H (1.00 Å) bonds per nm², besides 1.3 O–H (1.66 Å) contacts and 2.6 H···O (1.70 Å) hydrogen bonds, for the two new faces together."], "on_the_method": {"known_error": "None applies, since it gives no value."}}, "run_times": {"this_property": ["The learned potential PET-OMat, first guess at the structure, which DFT may not use (32 atoms): 19 s on 4 vCPUs (AMD EPYC).", "The learned potential PET-OMat, screening and relaxations of candidate slabs, 6 runs (at most 128 atoms): from 5.9 min (1 face) to 17 min (15 faces) on 16 vCPUs, summing to 60 min.", "r²SCAN+rVV10 single point, 28 runs: from 9 s (32 atoms, 48 k-points) to 6.2 min (192 atoms, 45 k-points, cell with vacuum) on 16 vCPUs (AMD EPYC), summing to 42 min.", "r²SCAN+rVV10 single point with band energies, 2 runs (32 atoms, bands at 1 k-point): 7 s (36 k-points) and 7 s (24 k-points) on 16 vCPUs (AMD EPYC).", "HSE06 single point with band energies (32 atoms, 24 k-points, bands at 7 k-points): 34 s on 16 vCPUs (AMD EPYC).", "Together these used 27 vCPU-hours.", "These runs were for 8 cuts of its faces together."]}}